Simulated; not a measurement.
{"formula": "Ba3Rh4In2", "space_group": "C2/m", "property": "plasma frequency and Fermi velocity", "method": {"name": "r²SCAN", "program": "The DFT code and BoltzTraP2 26.3.1", "known_error": "In our tests on 28 metals, its plasma frequencies missed the measured ones by 13% in the median and were mostly too high, most of all in the magnets Fe and FeSn, at 1.7 and 2.6 times the measured."}, "notes": ["BoltzTraP2 interpolated the bands from 1662 irreducible k-points. The sums over the Fermi surface are at 300 K, without spin–orbit coupling. The plasma frequency is Drude's, unscreened. All electrons are taken to have one mean free path λ, which isn't calculated. Correlations that make electrons heavier are left out."], "values": {"plasma_frequency_eV": 2.47, "rms_fermi_velocity_1e5_m_per_s": 3.34, "resistivity_times_mean_free_path_1e-16_ohm_m2": 29.3, "lowest_plasma_frequency_eV": 1.69, "highest_plasma_frequency_eV": 3.03, "resistivity_times_mean_free_path_along_best_axis_1e-16_ohm_m2": 20.3, "resistivity_times_mean_free_path_along_worst_axis_1e-16_ohm_m2": 60.1}, "structure": {"cell": {"a": 11.631, "b": 4.478, "c": 9.155, "beta": 100.14}, "sites": [["Ba", "2a", 0, 0, 0], ["Ba", "4i", 0.3704, 0, 0.6243], ["Rh", "4i", 0.0761, 0, 0.628], ["Rh", "4i", 0.2485, 0, 0.9217], ["In", "4i", 0.3312, 0, 0.2225]], "relaxed_in": "r²SCAN", "starting_structure": "a calculated one from the Alexandria database"}, "ground_state": {"method": "r²SCAN", "program": "dft", "energy_above_hull_meV_per_atom": 11, "magnetic_order": "none"}, "notes_on_the_results": {"notes": ["The plasma frequency is 3.03 eV along b, 2.48 at 21° from [101] and 1.69 at 7° from [10−1], with a root mean square of 2.47. On their own k-mesh, these sums have 0.54 states per eV and atom at the Fermi level.", "The resistivity times λ is 20.3 × 10⁻¹⁶ Ω m² along b, 27.3 at 19° from [101] and 60.1 at 5° from [10−1], with a harmonic mean of 29.3."]}, "run_times": {"this_property": ["r²SCAN single point with band energies, 8 runs (9 atoms, 200 k-points): from 12 s (bands at 112 k-points) to 29 s (bands at 831 k-points) on 16 vCPUs (AMD EPYC), summing to 3.0 min.", "BoltzTraP2, band interpolation and Boltzmann transport, 4 runs (9 atoms, 6 bands): from 3 s (112 irreducible k-points) to 16 s (1,662 irreducible k-points) on 4 vCPUs (AMD EPYC), summing to 29 s.", "Together these used 50 vCPU-minutes."]}}